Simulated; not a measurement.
{"formula": "Mg3RhSn2", "space_group": "Immm", "property": "relaxed structure and formation energy", "method": {"name": "r²SCAN", "program": "dft", "known_error": "On alloys and other crystals with few anions or none in our tests, it missed measured formation enthalpies by 0.05 eV per atom and volumes by 1.5% on average. Its competing phases and elements may have used any of our builds. Put on one zero, their energies agreed within 0.13 meV per atom in nine of ten, but about one magnetic run in fifty ended in another state."}, "notes": ["A learned potential took the relaxation's first steps, and DFT finished it. No distortion of lower symmetry was looked for, except any that an order of spins or orbitals brings, so the crystal may be unstable against one.", "The values with spin–orbit coupling rest on a further run, with no atom moved. All the others leave it out.", "The hull is built from a list of measured and predicted phases of these elements, in the same method. Most of those were relaxed by a learned potential and then loosely by DFT, which in a few left the potential's cell as it was.", "In our tests the cohesive energies of 22 transition metals missed by 0.4 eV per atom on average, and a compound carries its elements' errors in proportion.", "The states at the Fermi level are averaged over about 0.1 eV.", "A label such as Mg1 counts that element's sites, in the structure's order.", "The formation energy is relative to hcp Mg, fcc Rh and grey Sn.", "Our list of phases has no other structure of this formula, so none was compared.", "r²SCAN puts grey tin, the reference for Sn, about 0.1 eV per atom too far below white tin, the metal (against the real difference in Mehl et al., arXiv:2010.07168). So a metal's formation energy can be about 0.1 eV too high for each Sn atom, as our fit to measured intermetallics also finds, with a wide scatter. That changes its energy above the hull only where elemental Sn is a competing phase."], "structure": {"cell": {"a": 4.178, "b": 4.314, "c": 13.743}, "sites": [["Mg", "2a", 0, 0, 0], ["Mg", "4j", 0.5, 0, 0.1528], ["Rh", "2c", 0.5, 0.5, 0], ["Sn", "4j", 0.5, 0, 0.3639]], "relaxed_in": "r²SCAN", "before_relaxation": {"source": "a calculated one from the Alexandria database", "space_group": "Immm", "cell": {"a": 4.179, "b": 4.378, "c": 13.796}, "sites": [["Mg", "2a", 0, 0, 0], ["Mg", "4j", 0.5, 0, 0.1513], ["Rh", "2c", 0.5, 0.5, 0], ["Sn", "4j", 0.5, 0, 0.3621]]}}, "values": {"formation_energy_eV_per_atom": -0.318, "energy_above_hull_meV_per_atom": 70, "cohesive_energy_eV_per_atom": 3.17, "band_gap_eV": 0.0, "states_at_fermi_level_per_eV_per_atom": 0.38, "unenhanced_sommerfeld_coefficient_mJ_per_K2_per_mol_of_atoms": 0.89, "density_g_per_cm3": 5.54, "volume_Å3_per_atom": 20.64, "magnetic_order": "none", "formation_energy_with_spin_orbit_eV_per_atom": -0.319, "band_gap_with_spin_orbit_eV": 0.0, "states_at_fermi_level_with_spin_orbit_per_eV_per_atom": 0.38, "dimensions_of_bonding": 3, "is_polar": false, "nearest_neighbours_Å": {"Rh–Sn": 2.8, "Mg–Sn": 2.86}, "neighbours": {"Mg1": "4 Sn at 2.86 Å, 4 Mg at 2.96 Å and 4 Rh at 3.00 Å", "Mg2": "5 Sn (1 at 2.90 and 4 at 3.01 Å), 2 Mg at 2.96 Å and 2 Rh at 3.01 Å", "Rh": "4 Sn at 2.80 Å and 8 Mg (4 at 3.00 and 4 at 3.01 Å)", "Sn": "2 Rh at 2.80 Å and 7 Mg (2 at 2.86, 1 at 2.90 and 4 at 3.01 Å)"}, "shortest_distances_of_other_pairs_Å": {"Sn–Sn": 3.74}, "lowest_mixture_of_other_formulas": [{"formula": "Mg2RhSn", "space_group": "P6_3/mmc", "share_of_atoms": 0.444, "formation_energy_eV_per_atom": -0.479, "structure_is_from": "OQMD"}, {"formula": "Mg2Sn", "space_group": "Fm-3m", "share_of_atoms": 0.333, "formation_energy_eV_per_atom": -0.26, "structure_is_from": "the Materials Project"}, {"formula": "MgRhSn2", "space_group": "Cmcm", "share_of_atoms": 0.222, "formation_energy_eV_per_atom": -0.402, "structure_is_by_analogy": true}], "energy_above_that_mixture_meV_per_atom": 70}, "notes_on_the_results": {"notes": ["No lower state came from starting with parallel or opposed spins."]}, "run_times": {"relaxation_and_ground_state": ["The learned potential PET-MAD, first guess at the structure, which DFT may not use (6 atoms): 16 s on 4 vCPUs (AMD EPYC).", "r²SCAN single point, 7 runs: from 7 s (6 atoms, 243 k-points, light settings) to 17 s (6 atoms, 768 k-points) on 4 vCPUs (AMD EPYC), summing to 76 s.", "r²SCAN single point, 3 runs (12 atoms, 144 k-points, spin-polarised, light settings): 6 to 8 s each on 16 vCPUs (AMD EPYC), summing to 22 s.", "r²SCAN relaxation (6 atoms, 288 k-points, 6 steps): 16 s on 4 vCPUs (AMD EPYC).", "r²SCAN relaxation (6 atoms, 768 k-points, 5 steps): 11 s on 16 vCPUs (AMD EPYC).", "r²SCAN single point with band energies (6 atoms, 392 k-points, bands at 296 k-points): 10 s on 16 vCPUs (AMD EPYC).", "r²SCAN single point with density of states (6 atoms, 147 k-points, 1,176-point k-mesh for the density of states): 16 s on 4 vCPUs (AMD EPYC).", "r²SCAN+SOC single point with density of states (6 atoms, 147 k-points, 1,176-point k-mesh for the density of states): 13 s on 16 vCPUs (AMD EPYC).", "Together these used 23 vCPU-minutes."]}}